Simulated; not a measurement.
{"formula": "La2Rh2Sn", "space_group": "C2/c", "property": "Mössbauer parameters", "of": {"nucleus": "119Sn"}, "method": {"name": "r²SCAN", "program": "dft", "known_error": "In our tests its isomer shifts missed 27 measured ones by 0.12 mm/s on average, and its splittings were typically a quarter off, and too large for tin(II)."}, "notes": ["The parameters are for atoms at rest. Velocities are for the γ ray of 23.87 keV. The splitting has the sign of eQVzz, for the excited level's tabulated quadrupole moment Q of −132 mb (Stone, IAEA, INDC(NDS)-0833, 2021).", "The isomer shift is against CaSnO₃ or SnO₂, from the density at the nucleus by a straight line that is fitted to the measured shifts of 27 sites. How well it ranks similar crystals hasn't been tested.", "Spin–orbit coupling is left out, which can move the gradients at and beside Sn. In our tests it moved some heavy elements' by next to nothing, and Bi's in Bi₂Se₃ by over half."], "values": {"sites": {"Sn": {"isomer_shift_mm_per_s": 1.72, "quadrupole_splitting_mm_per_s": -0.24, "Vzz_1e21_V_per_m2": 2.91, "asymmetry": 0.28, "Vzz_axis": "at 57° to its shortest bond (to Rh)"}}}, "structure": {"cell": {"a": 10.322, "b": 5.704, "c": 8.272, "beta": 105.18}, "sites": [["La", "8f", 0.1471, 0.1633, 0.1484], ["Rh", "8f", 0.1362, 0.366, 0.5014], ["Sn", "4e", 0, 0.6557, 0.25]], "relaxed_in": "r²SCAN", "starting_structure": "a calculated one from the Alexandria database"}, "ground_state": {"method": "r²SCAN", "program": "dft", "energy_above_hull_meV_per_atom": 6, "magnetic_order": "none"}, "notes_on_the_results": {"notes": ["By Löwdin's projections, Sn's valence shell holds 1.33 s and 2.87 p electrons, of which the p orbital along the axis of Vzz holds 0.94 electrons, and the two across it 0.96 each on average. These counts move charge from anions to cations, so they compare only between sites with like neighbours, and to about 0.03 electron. In our tests an imbalance of under 0.2 electron followed the gradient poorly. In a few test crystals an s electron was worth about +3.6 mm/s of shift, and a p electron −0.4."]}, "run_times": {"this_property": ["r²SCAN single point with electric field gradients, 2 runs (10 atoms): 32 s (810 k-points) and 45 s (1,800 k-points) on 16 vCPUs (AMD EPYC).", "r²SCAN single point (10 atoms, 405 k-points): 21 s on 16 vCPUs (AMD EPYC).", "Together these used 26 vCPU-minutes."]}}